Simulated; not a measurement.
{"formula": "Rb2HfTeO6", "space_group": "Fm-3m", "property": "relaxed structure and formation energy", "method": {"name": "r²SCAN", "program": "dft", "known_error": "On oxides and halides in our tests, it missed measured formation enthalpies by 0.07 eV per atom and volumes by 1% on average. Its competing phases and elements may have used any of our builds. Put on one zero, their energies agreed within 0.13 meV per atom in nine of ten, but about one magnetic run in fifty ended in another state."}, "notes": ["A learned potential took the relaxation's first steps, and DFT finished it. No distortion of lower symmetry was looked for, except any that an order of spins or orbitals brings, so the crystal may be unstable against one.", "The values with spin–orbit coupling rest on a further run, with no atom moved. All the others leave it out.", "The hull is built from a list of measured and predicted phases of these elements, in the same method. Most of those were relaxed by a learned potential and then loosely by DFT, which in a few left the potential's cell as it was.", "In our tests the cohesive energies of 22 transition metals missed by 0.4 eV per atom on average, and a compound carries its elements' errors in proportion.", "The formation energy is relative to bcc Rb, hcp Hf, trigonal Te and O₂ molecules.", "Our list of phases has no other structure of this formula, so none was compared.", "The gap in r²SCAN is typically 20 to 30% too narrow, by our tests."], "structure": {"cell": {"a": 8.106}, "sites": [["Rb", "8c", 0.25, 0.25, 0.25], ["Hf", "4a", 0, 0, 0], ["Te", "4b", 0.5, 0.5, 0.5], ["O", "24e", 0.2597, 0, 0]], "relaxed_in": "r²SCAN", "before_relaxation": {"source": "a calculated one from the Alexandria database", "space_group": "Fm-3m", "cell": {"a": 8.181}, "sites": [["Rb", "8c", 0.25, 0.25, 0.25], ["Hf", "4a", 0, 0, 0], ["Te", "4b", 0.5, 0.5, 0.5], ["O", "24e", 0.2585, 0, 0]]}}, "values": {"formation_energy_eV_per_atom": -2.189, "energy_above_hull_meV_per_atom": 14, "cohesive_energy_eV_per_atom": 4.91, "band_gap_eV": 2.85, "gap_is_direct": false, "least_direct_gap_eV": 2.88, "density_g_per_cm3": 7.15, "volume_Å3_per_atom": 13.32, "magnetic_order": "none", "formation_energy_with_spin_orbit_eV_per_atom": -2.18, "band_gap_with_spin_orbit_eV": 2.85, "least_direct_gap_with_spin_orbit_eV": 2.89, "dimensions_of_bonding": 3, "is_polar": false, "nearest_neighbours_Å": {"Te–O": 1.95, "Hf–O": 2.11, "Rb–O": 2.87}, "neighbours": {"Rb": "12 O at 2.87 Å [RbO₁₂ cuboctahedron]", "Hf": "6 O at 2.11 Å [HfO₆ octahedron]", "Te": "6 O at 1.95 Å [TeO₆ octahedron]", "O": "1 Te at 1.95 Å, 1 Hf at 2.11 Å (Te–O–Hf 180°) and 4 Rb at 2.87 Å"}, "shortest_distances_of_other_pairs_Å": {"Rb–Hf": 3.51}, "lowest_mixture_of_other_formulas": [{"formula": "Rb2TeO4", "space_group": "P4_122", "share_of_atoms": 0.7, "formation_energy_eV_per_atom": -1.517, "structure_is_by_analogy": true}, {"formula": "HfO2", "space_group": "P2_1/c", "share_of_atoms": 0.3, "formation_energy_eV_per_atom": -3.802, "structure_is_from": "the Materials Project"}], "energy_above_that_mixture_meV_per_atom": 14}, "notes_on_the_results": {"notes": ["Through its 6 O, Hf shares corners with 6 Te. Through its 6 O, Te shares corners with 6 Hf. That count leaves out Rb.", "No moments survive from a start with parallel spins.", "The band gap is indirect, from Γ to X. The least direct gap lies at X."]}, "run_times": {"relaxation_and_ground_state": ["The learned potential PET-MAD, first guess at the structure, which DFT may not use (10 atoms): 16 s on 4 vCPUs (AMD EPYC).", "r²SCAN single point, 3 runs (10 atoms): from 4 s (4×4×4 k-mesh) to 9 s (4×4×4 k-mesh, spin-polarised) on 4 vCPUs, summing to 18 s.", "r²SCAN relaxation (10 atoms, 4×4×4 k-mesh, 5 steps): 11 s on 4 vCPUs (Intel Xeon).", "r²SCAN single point with band energies, 2 runs (10 atoms, 4×4×4 k-mesh): 6 s (bands at 33 k-points) and 8 s (bands at 12 k-points) on 4 vCPUs.", "r²SCAN+SOC single point with band energies (10 atoms, 4×4×4 k-mesh, bands at 8 k-points): 8 s on 4 vCPUs (AMD EPYC).", "Together these used 4.5 vCPU-minutes."]}}